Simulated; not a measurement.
{"formula": "CaMgSi", "space_group": "Pnma", "property": "point defect", "of": {"defect": "N on Si's site"}, "method": {"name": "HSE06 supercell at one k-point, with the atoms held where r²SCAN left them after a search in PBEsol, and corrected for its size", "program": "VASP 6.6.1, with our DFT code for the band gap and the permittivities, our DFT code for the step to the valence-band top, and pydefect 0.10.1 for the correction", "known_error": "Twenty donors' levels were 0.13 eV from measured ones on average, but the eight deeper than 0.1 eV were 0.3 off and the worst 1.2. Any check of this hybrid's levels against measurement, here or in the notes, used r²SCAN's step from the supercell's highest filled level to the valence-band top. None was repeated with the hybrid's own step, which is used here. That step is calculated in our DFT code, and is taken to be the same in VASP."}, "notes": ["Charges from +1 to −1 were calculated, in a supercell of 48 atoms whose images lie 11.1 Å apart. There, at one mean-value k-point, away from Γ, VASP relaxed eight defect structures with PBEsol, and then, with r²SCAN, the best at each charge that the defect held. A relaxation stops, often at its first step in the second functional, once it is predicted to gain under 4 meV more in the first or 8 meV in the second, and that gain is counted. One that runs out of steps may have up to 50 meV left. The size correction (after Kumagai and Oba) uses a static permittivity of 24 to 28 by axis, from our DFT code's perturbation theory with r²SCAN. That functional gives this crystal a direct gap of only 0.18 eV, so the permittivity is a rough one, from a coarse k-mesh that avoids the points of high symmetry.", "Only the nearest neighbours are listed, so longer bonds may be left out."], "caution": "Some of these results are doubtful; see the notes after them.", "structure": {"cell": {"a": 7.473, "b": 4.426, "c": 8.272}, "sites": [["Ca", "4c", 0.0189, 0.25, 0.1811], ["Mg", "4c", 0.1435, 0.25, 0.5639], ["Si", "4c", 0.271, 0.25, 0.8861]], "relaxed_in": "r²SCAN", "starting_structure": "a measured one from the Crystallography Open Database"}, "values": {"host_band_gap_eV": 0.29, "stable_charges": [1, 0], "further_charges_may_be_stable": true, "transition_levels": [{"charges": "+1/0", "above_valence_band_eV": 0.1, "below_conduction_band_eV": 0.2}]}, "ground_state": {"method": "r²SCAN", "program": "our DFT code", "energy_above_hull_meV_per_atom": 0, "magnetic_order": "none"}, "notes_on_the_results": {"notes": ["VASP then ran HSE06 on three of the defect's structures and on the perfect cell, with the atoms held. Those are the states that were stable in r²SCAN or might become so, and the hybrid hasn't tested any other charge. The valence-band top is the perfect cell's highest level, moved by HSE06's own step from its k-point to the true top, and the gap of 0.3 eV is HSE06's by our DFT code. The step from the perfect cell's highest filled level to the valence-band top is 0.39 eV, by two HSE06 runs in our DFT code on r²SCAN's structures: the perfect supercell at its one k-point, and the crystal's own cell on a k-mesh. Having only one k-point shifts that level, usually downwards through the exact exchange, and counting the step from it cancels that error.", "As the Fermi level rises through the gap, the defect's charge goes from +1 to 0. (+1/0) lies 0.10 eV above the valence-band top and 0.20 eV below the conduction-band bottom. No negative state was found to be stable in the gap (though the crossing (0/−1) lies only 0.17 eV inside the conduction band).", "Counting from the valence-band top, the study from r²SCAN's energies, in the same gap, has (+1/0) at 0.08 eV.", "At a charge of +1, it has 3 Mg at 2.09 to 2.16 Å and 2 Ca at 2.40 to 2.60 Å, where Si had 4 Mg at 2.73 to 2.83 Å and 5 Ca at 3.08 to 3.20 Å (of which 4 Ca are now 3.92 to 4.07 Å away and 1 Mg is now 4.42 Å away), and lies 1.3 Å off the site. At a charge of 0, with one unpaired electron and 43% of the atoms' spin on one N, one Mg and one Ca, it has 3 Mg at 2.08 to 2.15 Å and 2 Ca at 2.38 to 2.50 Å, where Si had 4 Mg at 2.73 to 2.83 Å and 5 Ca at 3.08 to 3.20 Å (of which 4 Ca are now 3.95 to 4.13 Å away and 1 Mg is now 4.42 Å away), and lies 1.5 Å off the site.", "At a charge of −1 the extra electrons spread widely from each of the search's usual starting structures that settled in PBEsol, whose conduction band lies too low. So four distorted starting structures were relaxed again at a k-point where that band lies 0.28 eV higher. None gave a settled structure with those electrons localised in the gap. A DX centre isn't ruled out.", "The level (+1/0) lies so near the valence-band top that the charge +1 may not be stable.", "The remaining notes are on the crystal's structure and ground state.", "Learned potentials relaxed some other structures of this formula and put them higher, and DFT didn't calculate them, so one may still be lower.", "In r²SCAN, a gap as narrow as this crystal's is often half the real one, or less."]}, "run_times": {"this_property": ["Our DFT code, r²SCAN single point (12 atoms, 45 k-points): 5 s on 4 vCPUs (AMD EPYC).", "Our DFT code, HSE06 single point with band energies, 3 runs (12 atoms, 54 k-points): from 68 s (bands at 2 k-points) to 87 s (bands at 4 k-points) on 16 vCPUs (AMD EPYC), summing to 3.8 min.", "Our DFT code, r²SCAN single point with band energies (12 atoms, 72 k-points, bands at 4 k-points): 8 s on 4 vCPUs (AMD EPYC).", "Our DFT code, r²SCAN DFPT permittivity and Born charges with their ground state (12 atoms, 45 k-points): 84 s on 16 vCPUs (AMD EPYC).", "Our DFT code, r²SCAN DFPT Γ-point phonons with their ground state (12 atoms, 45 k-points): 5.2 min on 16 vCPUs (AMD EPYC).", "pydefect, finite-size charge corrections, 10 runs: 2 to 3 s each on 4 vCPUs, summing to 25 s.", "Our DFT code, HSE06 single point of the perfect supercell for the step to the valence-band top (48 atoms, 1 k-point): 13 s on 16 vCPUs (Intel Xeon).", "Our DFT code, HSE06 single point with band edges for the step to the valence-band top (12 atoms, 72 k-points): 18 s on 16 vCPUs (Intel Xeon).", "Its runs, timed or not, include those on the perfect crystal, and the semilocal search for the defect's structures."]}}